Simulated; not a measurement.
{"formula": "AgFeF4", "space_group": "Pmna", "property": "lattice thermal conductivity", "of": {"temperature_K": 300}, "method": {"name": "harmonic phonons by finite displacements in r²SCAN+U", "program": "Our DFT code for the forces and phonopy 4.13 for the interpolation, with our own scripts for the force constants and sums", "known_error": "In our tests of r²SCAN, 11 of 136 crystals with a measured structure had an imaginary mode, and in 7 crystals whose lowest mode was at 20i to 73i cm⁻¹, VASP's lay within 9 cm⁻¹ of it."}, "notes": ["The remaining notes are on the crystal's structure and ground state.", "In our tests on five chlorides and bromides, the gap in r²SCAN with a U was up to 1.5 eV too narrow. We have tested no fluoride, whose gap may be several eV too narrow.", "r²SCAN+U can choose the wrong magnetic order, or give one to a crystal that really has none."], "caution": "Some of these results are doubtful; see the notes after them.", "values": {"conductivity_W_per_m_K": null}, "structure": {"cell": {"a": 5.394, "b": 5.821, "c": 5.167}, "sites": [["Ag", "2a", 0, 0, 0], ["Fe", "2c", 0.5, 0.5, 0], ["F", "4g", 0.25, 0.3941, 0.25], ["F", "4h", 0, 0.2029, 0.6435]], "relaxed_in": "r²SCAN+U (U = 2.5 eV on Fe)", "starting_structure": "a calculated one from the Open Quantum Materials Database"}, "ground_state": {"method": "r²SCAN+U", "program": "our DFT code", "energy_above_hull_meV_per_atom": 28, "magnetic_order": "antiferromagnetic"}, "notes_on_the_results": {"notes": ["No conductivity was calculated, since the Boltzmann equation needs every phonon to be real.", "There are imaginary modes at 7 of the 8 wavevectors that were calculated. The lowest calculated mode is 62i cm⁻¹ at Γ. It has 100% of its kinetic energy on F. F moves furthest. So the crystal would distort at 0 K, unless zero-point motion prevents it. Heat can make such a structure stable, which harmonic phonons can't show."]}, "run_times": {"this_property": ["Our DFT code, r²SCAN+U single point, 56 runs (spin-polarised): from 7 s (12 atoms, 192 k-points) to 80 s (24 atoms, 96 k-points) on 16 vCPUs, summing to 32 min.", "Our DFT code, PBEsol+U single point, 2 runs (12 atoms, spin-polarised): 16 s (54 k-points) and 43 s (240 k-points) on 4 vCPUs (Intel Xeon).", "Our DFT code, PBEsol+U relaxation (12 atoms, 54 k-points, spin-polarised, 6 steps): 27 s on 4 vCPUs (Intel Xeon).", "Our DFT code, PBEsol+U single point with band energies, 2 runs (12 atoms, 240 k-points, spin-polarised): 5 s (bands at 36 k-points) and 6 s (bands at 127 k-points) on 16 vCPUs (AMD EPYC).", "Our DFT code, PBEsol+U DFPT permittivity and Born charges with their ground state (12 atoms, 150 k-points, further k-points of its own for the field's response, spin-polarised): 19 s on 16 vCPUs (AMD EPYC).", "phonopy, phonon spectrum and thermal properties from given force constants (12 atoms): 3 s on 4 vCPUs (AMD EPYC).", "phonopy, phonon density of states from given force constants (12 atoms): 2 s on 4 vCPUs (AMD EPYC).", "Together these used 8.8 vCPU-hours."]}}